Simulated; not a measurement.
{"formula": "CaSn2O3", "space_group": "Pnma", "property": "core-level shift in X-ray photoemission", "of": {"line": "Ca 2p", "reference": "calcium, in space group 225"}, "method": {"name": "r²SCAN without spin–orbit coupling, with a core electron taken out of one atom in a supercell of 96 atoms, and the valence electrons relaxed (ΔSCF). Our own script subtracts the reference crystal's result", "program": "VASP 6.6.1, with our DFT code and pydefect 0.10.1 for a charged supercell's images", "known_error": "In our tests on 16 lines of oxides with a gap, 11 shifts were 0.4 to 1.5 eV above the measured ones, by 1.1 on average, and the others, which were Ti's and those of the narrow-gap Bi₂O₂Se, were up to 0.8 below them."}, "notes": ["The hole leaves the supercell charged. The screening part includes a correction of +0.30 eV for its periodic images, with the electrons' permittivity of 5.4 to 5.8 that our DFT code gives in r²SCAN.", "Counted from the valence band's top, as the known error's measurements of such crystals are too, a shift tells as much of that top as of the atom's charge. Counted from the Fermi level, as most spectra are, the line would lie higher by up to that top's real distance from the conduction band. The top is r²SCAN's, whose error differs between kinds of state, so a small shift between two crystals with unlike tops may be the functional's.", "A positive shift is a higher binding energy than the reference's. The initial-state part is from the level's depth in the ground state, and the screening part is positive where the hole is screened less well than in the reference. Satellites, vibrations and surfaces are left out.", "The level's depth is from the crystal's own cell, and the screening part from two runs of the supercell with the same settings, with the hole and without. There the hole's atom is a species of its own, and the others may have softer PAW files.", "The reference was calculated at its measured structure.", "The remaining notes are on the crystal's structure and ground state.", "The gap in r²SCAN+rVV10 is typically 20 to 30% too narrow, by our tests."], "structure": {"cell": {"a": 5.722, "b": 13.943, "c": 5.387}, "sites": [["Ca", "4c", 0.2269, 0.25, 0.0368], ["Sn", "8d", 0.2339, 0.6029, 0.0032], ["O", "4c", 0.3175, 0.25, 0.6193], ["O", "8d", 0.0074, 0.6429, 0.7196]], "relaxed_in": "r²SCAN+rVV10", "starting_structure": "a calculated one from the Open Quantum Materials Database"}, "values": {"binding_energy_from_the_valence_band_top_eV": 344.99, "binding_energy_shift_eV": -1.21, "initial_state_part_eV": -3.53, "screening_part_eV": 2.32, "counted_from": "the valence band's top", "reference_counted_from": "the Fermi level"}, "ground_state": {"method": "r²SCAN+rVV10", "program": "our DFT code", "energy_above_hull_meV_per_atom": 114, "magnetic_order": "none"}, "run_times": {"this_property": ["Our DFT code, r²SCAN DFPT permittivity and Born charges with their ground state (24 atoms, 48 k-points, further k-points of its own for the field's response): 38 s on 16 vCPUs (AMD EPYC).", "pydefect, image-charge correction: 2 s on 4 vCPUs (AMD EPYC).", "Its runs, timed or not, include those on its reference."]}}